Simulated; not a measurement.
{"molecule": "AlH(NEt2)", "what": "The cross section and rate for the ionisation of (diethylamido)hydridoaluminium by electrons, with its polarisability, in the gas", "formula": "C4H11AlN", "ligands": {"NEt2": "diethylamido"}, "about": "Each species is calculated as one molecule in vacuum, in its lowest form found. Molecules are chosen to fill series, and some have never been made.", "series": ["The ions of MH(NEt2), in the gas", "The ions of Al(NEt2)X, in the gas", "The ions of AlHX, in the gas", "The ions of AlHₙ(NEt2), in the gas", "The ions of AlH₂₋ₙ(NEt2)ₙ, in the gas"], "method": {"structure": "The lowest form found of the neutral, a doublet, from starts that the learned potential OrbMol-v2 proposed. It was relaxed in ωB97X-D3(BJ), in PySCF.", "cross_section": "The binary-encounter-Bethe (BEB) model of Kim and Rudd (Phys. Rev. A 50, 3954), a formula with no fitted constant, on the binding and kinetic energies of Hartree–Fock orbitals from PySCF 2.15.1. Those are in def2-TZVP. The level with the largest share (97%) of the orbital that ωB97X-D3(BJ)'s ion lacks is moved to ωB97M-V's vertical ionisation energy, as is any that lies above that, and the others keep Hartree–Fock's energies, which are often too deep. The rates depend strongly on those levels, so they're rougher than the peak. It's the total over all the ions that a collision gives, but leaves out excitation followed by autoionisation. Orbitals of like energies are listed together. Atoms beyond Ne have that basis uncontracted, and SBKJC core potentials, after Huo and Kim (Chem. Phys. Lett. 319, 576). Ionisation from those cores is left out.", "on_G₀W₀'s_levels": "The same sum, on ωB97X-D3(BJ)'s orbitals in that basis, with their binding energies from PySCF's G₀W₀ (density-fitted, by analytic continuation), and with no level moved. Each estimates a band of the photoelectron spectrum, without spin–orbit coupling, though beyond about 20 eV a real band often breaks up into satellites. Levels that DFT puts deeper than 40 eV only keep DFT's energies, and are marked so. A level's make-up is Löwdin's, in the free atoms' orbitals. Each spin has levels of its own, which only roughly stand for the ion's multiplets.", "dipole_and_polarisability": "ωB97M-V without its VV10 term, in PySCF, with all electrons in x2c-TZVPPall and diffuse functions. The polarisability is the electronic part alone, from the dipole in small static fields."}, "checks_against_measurements": ["On 13 measured peak cross sections of main-group molecules (etchants, CO2 and halides of Si, Ga, Ge and Sn), BEB on Hartree–Fock's levels is off by a mean of 1.54 Å² (20.6%), and it misses the limits that were set beforehand (20% in values, 50% in their differences, and 85% of those with the right sign). Its mean signed error is -9.8%, and its largest is 3.71 Å². Its differences between related molecules are 38% off, and 10 of the 11 that are clearly not zero have the right sign. On those 13, BEB on G₀W₀'s levels is off by 22.7%, and misses the limits too. On 7 more (alcohols, oxides of nitrogen and C2H2), which are too few to judge, the two are off by 12.5% and 20.6%, or 16.1% and 19.5% with a rough value for SiMe4.", "The rates, and the cross sections away from the peak, aren't checked.", "On 240 measured photoelectron bands up to 20 eV, of 50 small closed-shell molecules with no metal (matched in order), G₀W₀ is off by a mean of 0.24 eV (1.6%) and at most 1.0 eV, which passes the limit of 3% that was set beforehand. On 58 measured first bands of closed shells, many with heavy atoms, G₀W₀ is off by a mean of 0.15 eV (1.3%) and at most 0.5 eV, which passes the limit of 3% that was set beforehand. Radicals' aren't checked.", "On 16 measured polarisabilities (of hydrides, halides, three metallocenes and OsO4), ωB97M-V is off by a mean of 0.31 Å³ (3.6%), which passes the limit of 6% that was set beforehand, as do its trends. It had no case like this one, so this counts as unchecked."], "vertical_ionisation_energy_eV": {"ωB97M-V": 7.13, "PBE0-D3(BJ)": 7.31, "r²SCAN-D4": 7.33, "B2GP-PLYP-D3(BJ)": 7.22, "CCSD(T)": 7.23}, "Hartree–Fock_orbitals_[binding_eV,kinetic_eV,electrons]": [[8.0, 12.9, 1, "moved to the ionisation energy"], [9.4, 38.9, 2], [11.6, 21.4, 1], [12.3, 28.2, 1], [12.7, 30.5, 2], [13.3, 32.1, 3], [13.6, 25.6, 1], [14.0, 29.2, 2], [14.6, 29.9, 3], [14.8, 27.1, 1], [15.5, 28.3, 2], [16.8, 28.1, 2], [17.3, 27.0, 4], [21.5, 35.2, 2], [23.0, 35.6, 2], [26.1, 38.6, 2], [27.9, 36.0, 2], [32.2, 44.9, 2], [305.7, 435.9, 8], [422.5, 601.9, 2]], "BEB_cross_section_Å²": {"8 eV": 0.218, "10 eV": 0.781, "12 eV": 1.47, "15 eV": 3.05, "20 eV": 6.68, "30 eV": 11.8, "50 eV": 15.9, "70 eV": 16.6, "100 eV": 15.9, "200 eV": 12.4, "500 eV": 7.13, "1000 eV": 4.3}, "its_peak": {"eV": 70, "Å²": 16.6}, "BEB_rate_coefficient_for_Maxwellian_electrons_m³_per_s": {"kT = 2 eV": {"value": 9.3e-16, "with_the_methods'_highest_and_lowest_ionisation_energies": [8.4e-16, 9.3e-16]}, "kT = 3 eV": {"value": 5.2e-15, "with_the_methods'_highest_and_lowest_ionisation_energies": [4.9e-15, 5.2e-15]}, "kT = 5 eV": {"value": 2.7e-14, "with_the_methods'_highest_and_lowest_ionisation_energies": [2.6e-14, 2.7e-14]}, "kT = 10 eV": {"value": 1.2e-13, "with_the_methods'_highest_and_lowest_ionisation_energies": [1.2e-13, 1.2e-13]}}, "on_G₀W₀'s_levels": {"G₀W₀_levels_[binding_eV,kinetic_eV,electrons,make-up]": [[7.6, 13.7, 1, "51% Al 3p, 28% Al 3s"], [8.6, 39.3, 2, "66% N 2p"], [11.1, 25.9, 1, "40% H 1s, 22% N 2p"], [11.5, 29.8, 1, "37% H 1s, 26% N 2p"], [12.1, 30.8, 2, "47% C 2p, 42% H 1s"], [12.6, 31.7, 3, "51% C 2p, 33% H 1s"], [12.8, 27.1, 1, "39% C 2p, 38% H 1s"], [13.1, 29.4, 2, "57% C 2p, 34% H 1s"], [13.6, 31.0, 2, "61% C 2p, 29% H 1s"], [13.9, 28.2, 2, "52% C 2p, 30% H 1s"], [14.5, 28.8, 2, "55% C 2p, 26% H 1s"], [15.6, 28.1, 2, "60% C 2p, 24% H 1s"], [16.0, 27.7, 4, "54% C 2p, 21% H 1s"], [19.2, 35.8, 2, "29% H 1s, 28% C 2p"], [20.6, 36.6, 2, "36% C 2s, 32% H 1s"], [22.9, 39.7, 2, "42% C 2s, 27% H 1s"], [24.4, 37.0, 2, "57% C 2s, 25% H 1s"], [27.4, 45.5, 2, "39% N 2s, 30% C 2s"], [279.7, 435.5, 8, "99% C 1s", "DFT's"], [391.5, 601.4, 2, "100% N 1s", "DFT's"]], "BEB_cross_section_Å²": {"8 eV": 0.0739, "10 eV": 0.719, "12 eV": 1.48, "15 eV": 3.54, "20 eV": 7.72, "30 eV": 13.5, "50 eV": 17.7, "70 eV": 18.3, "100 eV": 17.5, "200 eV": 13.5, "500 eV": 7.74, "1000 eV": 4.65}, "its_peak": {"eV": 68, "Å²": 18.3}, "BEB_rate_coefficient_for_Maxwellian_electrons_m³_per_s": {"kT = 2 eV": 8.9e-16, "kT = 3 eV": 5.5e-15, "kT = 5 eV": 3e-14, "kT = 10 eV": 1.4e-13}, "agreement": "Its first level, at 7.63 eV, is 7% above ωB97M-V's vertical ionisation energy. Its peak is 11% above that on Hartree–Fock's levels, and its rate at kT = 3 eV is 6% above theirs."}, "in_ωB97M-V": {"dipole_moment_D": 1.31, "mean_polarisability_Å³": 14.7}, "atoms_in_ωB97X-D3(BJ)_Å": "Al 0.000 0.000 0.000; H -0.949 0.627 1.139; C 1.901 -0.468 -2.443; C 1.277 0.920 -2.446; N 0.429 1.165 -1.287; C -0.095 2.531 -1.234; C -1.175 2.831 -2.274; H 1.129 -1.255 -2.463; H 2.521 -0.626 -1.545; H 2.543 -0.606 -3.326; H 0.702 1.048 -3.382; H 2.081 1.682 -2.476; H 0.741 3.248 -1.351; H -0.513 2.705 -0.229; H -0.799 2.723 -3.303; H -1.543 3.864 -2.163; H -2.030 2.147 -2.151", "run_times": ["ωB97X-D3(BJ) relaxations of a neutral species, with its vibrations, and its single points in four functionals and with spin–orbit coupling, and its ions at that structure, its Hartree–Fock orbitals and its dipole in small fields, in PySCF (17 atoms): 646 s on 8 vCPUs (AMD EPYC).", "ωB97X-D3(BJ) single points of a neutral and its cation, with the neutral's Hartree–Fock orbitals and G0W0 levels, in PySCF (17 atoms): 101 s on 4 vCPUs (Intel Xeon)."]}